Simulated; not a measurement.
{"formula": "CaZrS3", "space_group": "Pnma", "property": "band gap under pressure", "method": {"name": "r²SCAN, from cells of slightly less and more volume with the shape and atoms relaxed, at 0 K", "program": "dft", "known_error": "In our tests of r²SCAN on nine mostly stiff crystals without moments, the gap's dE/d ln V was on average 1.0 eV from the measured one and its dE/dP 7 meV per GPa, though a soft crystal's error per GPa can be many times that."}, "notes": ["The remaining notes are on the crystal's structure and ground state.", "A crystal with this formula and space group has been made, but this one began from another, predicted structure, and needn't have the same arrangement of atoms.", "The gap in r²SCAN is typically 20 to 30% too narrow, by our tests."], "values": {"gap_slope_with_pressure_meV_per_GPa": -25.0, "gap_slope_with_log_volume_eV": 1.81, "least_direct_gap_slope_with_log_volume_eV": 2.29, "hydrostatic_bulk_modulus_GPa": 72.6}, "structure": {"cell": {"a": 7.172, "b": 3.853, "c": 15.087}, "sites": [["Ca", "4c", 0.1246, 0.25, 0.2066], ["Zr", "4c", 0.2582, 0.25, 0.9553], ["S", "4c", 0.0147, 0.25, 0.4074], ["S", "4c", 0.1686, 0.25, 0.7924], ["S", "4c", 0.3747, 0.25, 0.556]], "relaxed_in": "r²SCAN", "starting_structure": "a calculated one from the Alexandria database"}, "ground_state": {"method": "r²SCAN", "program": "dft", "energy_above_hull_meV_per_atom": 41, "band_gap_eV": 1.54, "magnetic_order": "none"}, "notes_on_the_results": {"notes": ["With 2% less and more volume (steps of 0.02 in ln V), and the shape and atoms relaxed, the pressure changes by +1.52 and −1.38 GPa, which is a bulk modulus of 72.6 GPa. Each 1% of volume changes a by 0.35%, b by 0.23% and c by 0.41%.", "The r²SCAN gap changes by −37 meV when squeezed and by +36 meV when stretched, so dE/d ln V is 1.81 eV and dE/dP is −25.0 meV per GPa.", "The least direct gap changes by −47 meV when squeezed and by +45 meV when stretched, so its dE/d ln V is 2.29 eV and its dE/dP is −31.5 meV per GPa.", "The remaining notes are on the crystal's structure and ground state.", "Another structure of this formula, one from the Materials Project in space group Pnma too but with its atoms arranged differently, lies 13 meV per atom below the crystal."]}, "run_times": {"this_property": ["r²SCAN relaxation in a fixed cell, 6 runs (20 atoms, 96 k-points): from 17 s (3 steps) to 48 s (5 steps) on 16 vCPUs, summing to 3.1 min.", "r²SCAN single point with band energies, 3 runs (20 atoms, 24 k-points, bands at 36 k-points): 12 to 23 s each on 16 vCPUs (Intel Xeon), summing to 48 s.", "Together these used 63 vCPU-minutes."]}}